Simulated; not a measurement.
{"formula": "Ag2HgSiS4", "space_group": "I-42m", "property": "Raman spectrum", "method": {"name": "harmonic modes at Γ, from force constants, Born charges and Raman tensors by perturbation theory in r²SCAN, with Placzek's formula for a powder's areas at 532 nm and 300 K, off resonance", "program": "The DFT code, with our own scripts for the modes, their symmetries and their areas", "known_error": "In our tests on 40 insulators, half of 110 measured Raman lines were met within 1.4%, and nine in ten within 7%; the line of largest area was the one that is measured strongest in 8 of 10 crystals (whose spectra we took from memory), and no efficiency was set against a measured one."}, "notes": ["Strongest means of largest area. Widths aren't calculated, and a narrow line may stand taller.", "Only a few kinds of bond are examined in naming a mode's motion, so it may also stretch others.", "The values leave out spin–orbit coupling.", "The remaining notes are on the crystal's structure and ground state.", "r²SCAN puts Cu's and Ag's filled d levels too high, so such a compound's gap is typically 0.6 to 1.1 eV too narrow, and can close."], "caution": "Some of these results are doubtful; see the notes after them.", "structure": {"cell": {"a": 5.567, "c": 11.573}, "sites": [["Ag", "4d", 0, 0.5, 0.25], ["Hg", "2a", 0, 0, 0], ["Si", "2b", 0, 0, 0.5], ["S", "8i", 0.2155, 0.2155, 0.3873]], "relaxed_in": "r²SCAN", "starting_structure": "a calculated one, made by putting other elements into a structure from the Materials Project or the Crystallography Open Database and relaxing it with the learned potential PET-OMat"}, "values": {"lines_allowed_by_symmetry": 14, "strongest_line_cm-1": 272, "strongest_line_percent_of_area": 39, "strongest_line_efficiency_1e-9_per_cm_per_sr": 3400, "total_efficiency_1e-9_per_cm_per_sr": 8700, "lines": [{"frequency_cm-1": 23, "symmetry": "E", "area_percent_of_strongest": null, "kinetic_energy_and_motion": "Ag 46%, Hg 45%"}, {"frequency_cm-1": 47, "symmetry": "B2", "area_percent_of_strongest": null, "kinetic_energy_and_motion": "Hg 62%, Ag 18%"}, {"frequency_cm-1": 50, "symmetry": "B1", "area_percent_of_strongest": 2, "kinetic_energy_and_motion": "Ag 91%"}, {"frequency_cm-1": 63, "symmetry": "E", "area_percent_of_strongest": 25, "kinetic_energy_and_motion": "Ag 90%"}, {"frequency_cm-1": 134, "symmetry": "E", "area_percent_of_strongest": 44, "kinetic_energy_and_motion": "S 55%, Ag 18%; shifts SiS₄ groups"}, {"frequency_cm-1": 146, "symmetry": "B2", "area_percent_of_strongest": 19, "kinetic_energy_and_motion": "Ag 44%, S 41%; stretches Ag–S"}, {"frequency_cm-1": 227, "symmetry": "E", "area_percent_of_strongest": 12, "kinetic_energy_and_motion": "S 90%; turns SiS₄ groups"}, {"frequency_cm-1": 260, "symmetry": "E", "area_percent_of_strongest": 18, "kinetic_energy_and_motion": "S 82%; bends SiS₄ groups"}, {"frequency_cm-1": 272, "symmetry": "A1", "area_percent_of_strongest": 100, "kinetic_energy_and_motion": "S 100%; bends SiS₄ groups"}, {"frequency_cm-1": 273, "symmetry": "B1", "area_percent_of_strongest": 5, "kinetic_energy_and_motion": "S 91%; bends SiS₄ groups"}, {"frequency_cm-1": 275, "symmetry": "B2", "area_percent_of_strongest": 9, "kinetic_energy_and_motion": "S 89%; bends SiS₄ groups"}, {"frequency_cm-1": 385, "symmetry": "A1", "area_percent_of_strongest": 23, "kinetic_energy_and_motion": "S 100%; stretches Si–S symmetrically"}, {"frequency_cm-1": 469, "symmetry": "E", "area_percent_of_strongest": "<1", "kinetic_energy_and_motion": "Si 63%, S 37%; stretches Si–S antisymmetrically"}, {"frequency_cm-1": 504, "symmetry": "B2", "area_percent_of_strongest": "<1", "kinetic_energy_and_motion": "Si 64%, S 36%; stretches Si–S antisymmetrically"}], "optical_modes_by_where_symmetry_allows_them": {"Raman": "2A1 + 2B1", "Raman and infrared": "4B2 + 6E", "neither Raman nor infrared": "A2"}, "mean_electronic_permittivity": 6.87}, "ground_state": {"method": "r²SCAN", "program": "dft", "energy_above_hull_meV_per_atom": 10, "magnetic_order": "none"}, "notes_on_the_results": {"notes": ["Its lines under 50 cm⁻¹ aren't counted among the strongest, in the shares or in the efficiencies. They lie close to the laser's own line, and their areas go nearly as the inverse square of an unsure frequency. As calculated, and in percent of the strongest line above 50 cm⁻¹, those areas are 3 at 23 and 96 at 47 cm⁻¹.", "In the vibration at 272 cm⁻¹, with the largest move of an atom taken as 0.1 Å, the first-order changes of length include +0.04 Å for Ag–S (2.54 Å long) and −0.09 Å for Hg–S (2.59 Å long).", "With a least direct gap of only 0.98 eV in r²SCAN, the Raman strengths are rough, and in our test a gap of 1.2 eV gave ZnO the wrong strongest line. They grow fast as a gap narrows, so any error in the gap shows in them, and a laser of 2.33 eV that is near the real gap, or above it, gives other strengths, by resonance.", "Polar modes are given at their transverse frequencies, with only the Raman area that is scattered within about 15 cm⁻¹ of those. Their longitudinal and oblique waves scatter at other frequencies, up to 523 cm⁻¹, and are left out of the lines, the total and the shares.", "A separate calculation of its harmonic spectrum, by frozen waves, found no imaginary mode at its own wavevectors.", "The remaining notes are on the crystal's structure and ground state.", "The crystal lies 10 meV per atom above another structure of this formula, one built by analogy with a form of Cu₂HgSiS₄, in space group Pmn2_1."]}, "run_times": {"this_property": ["r²SCAN DFPT Γ-point phonons, permittivity and Born charges with their ground state (8 atoms, 147 k-points, 8×8×8 k-mesh for the density and further k-points of its own for the field's response): 43 s on 16 vCPUs (AMD EPYC).", "r²SCAN DFPT Γ-point phonons with their ground state (8 atoms, 600 k-points): 47 s on 16 vCPUs (AMD EPYC).", "r²SCAN DFPT Raman tensors and χ⁽²⁾ with their ground state (8 atoms, 4×4×4 k-mesh, 9×9×9 k-mesh for the density and further k-points of its own for the field's response): 3.6 min on 16 vCPUs (AMD EPYC).", "Together these used 82 vCPU-minutes."]}}